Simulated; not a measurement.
{"formula": "CaZnF4", "space_group": "Cmc2_1", "property": "orbital make-up of the electronic states", "method": {"name": "r²SCAN, with Löwdin's projections of the states", "program": "our DFT code", "known_error": "In our tests on 61 crystals, our DFT code and VASP agreed within 0.05 eV on a centre and 1 point on a share nine times in ten, but another choice of orbitals often changes a share by 10 to 60% of itself, and typically moves a centre by 0.1 eV, or by 0.3 for an early metal's d and 0.7 for a metal's p."}, "notes": ["Our DFT code projects the states on free atoms' orbitals, made orthogonal by Löwdin's method, and our own script averages over energy, so counts and shares are approximate.", "A shell's centre is the mean energy of the middle 80% of its filled states, over all its element's atoms, and its marks are the means around their 10% and 90% points. Its count includes its share of the bonds, so a formally empty shell has one too.", "What a shell has below the lowest energy that is counted, as in the 2s bands of N, O and F, is left out, so its count can be short.", "In our tests against measurement (in arXiv:1505.05245 and arXiv:2007.11150), r²SCAN put the d states of Zn and Cd 1.6 to 3.2 eV too high.", "Energies are from the valence-band top, and states are counted down to −12 eV, or −17 for Zn 3d. A shell may have gaps between its marks, so its centre is a mean and needn't be a level. Weight in a distant band can pull a mark far out, and the centre too.", "The shares of the highest filled and the lowest empty state are means over any states that are degenerate with them. Those within 0.3 eV can differ, since a flatter band nearby can outweigh that state.", "The empty d shell of Ca is projected on for the shares, and not for the counts.", "The d shell of Ca is wide enough to take in part of the neighbours' states, so its weight in the filled states can be too high.", "The remaining notes are on the crystal's structure and ground state.", "The gap of a halide in r²SCAN is typically 25 to 35% too narrow, by our tests."], "caution": "Some of these results are doubtful; see the notes after them.", "values": {"filled_shells": {"Zn 3d": {"electrons_per_atom": 10.0, "centre_eV": -2.95, "lower_mark_eV": -4.7, "upper_mark_eV": -0.8}, "F 2p": {"electrons_per_atom": 5.8, "centre_eV": -2.69, "lower_mark_eV": -4.6, "upper_mark_eV": -1.1}}, "shares_within_0.3_eV_of_the_valence_band_top_percent": {"F 2p": 56, "Zn 3d": 42, "the rest": 1}, "shares_within_0.3_eV_of_the_conduction_band_bottom_percent": {"F 2p": 5, "Ca 3d": 4, "the rest": 90}, "shares_of_the_highest_filled_state_percent": {"F 2p": 56, "Zn 3d": 43, "the rest": 1}, "shares_of_the_lowest_empty_state_percent": {"Ca 3d": 4, "F 2p": 4, "the rest": 92}}, "structure": {"cell": {"a": 3.881, "b": 14.765, "c": 5.358}, "sites": [["Ca", "4a", 0, 0.1755, 0], ["Zn", "4a", 0, 0.4172, 0.0588], ["F", "4a", 0, 0.0991, 0.6038], ["F", "4a", 0, 0.2931, 0.2745], ["F", "4a", 0, 0.3305, 0.771], ["F", "4a", 0, 0.4602, 0.4254]], "relaxed_in": "r²SCAN", "starting_structure": "a calculated one from the Alexandria database"}, "ground_state": {"method": "r²SCAN", "program": "our DFT code", "energy_above_hull_meV_per_atom": 64, "magnetic_order": "none"}, "notes_on_the_results": {"notes": ["The rest of the states lies in shells that aren't named, such as most elements' outer s, or in no orbital, as between the atoms. At the conduction-band bottom it is so large that the named shells are a poor description. Most metals' empty p shells aren't projected on, so their neighbours' counts and shares take in part of that weight.", "The remaining notes are on the crystal's structure and ground state.", "Another structure of this formula, a measured one (COD 1529060) in space group I4_1/a, lies 52 meV per atom below the crystal."]}, "run_times": {"this_property": ["Our DFT code, r²SCAN single point with density of states, 2 runs (12 atoms, 245 k-points, 2,475-point k-mesh for the density of states): 42 to 69 s each on 16 vCPUs (Intel Xeon).", "Of these, the runs added for the analysis of the shells (methods run: r²SCAN) used 11 vCPU-minutes.", "Of these, the runs added for the analysis of the band edges (methods run: r²SCAN) used 18 vCPU-minutes.", "A calculation may also rest on runs that weren't added for it."]}}